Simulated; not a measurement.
{"formula": "TbPO4", "space_group": "I4_1/amd", "property": "how the gap and the moments change with volume and pressure", "method": {"name": "a calculation under pressure, starting from the crystal as relaxed in r²SCAN+D3", "program": "our DFT code", "run_in": "r²SCAN+D3", "as_run": ["Our DFT code calculated the response to pressure, in r²SCAN+D3."], "in_general": "The crystal is held at 2% less and more volume, or 1% if its gap is narrow, with its shape and atoms relaxed, in the ground state's own method and magnetic order. The gap is that method's own, and not a hybrid's. No slope counts where the two sides differ widely, as when another band edge or spin state takes over. Our DFT code or VASP gives each cell's forces, stress, moments and levels. Our DFT code relaxes the atoms, and our own scripts do so for VASP, whose stress they correct for its cutoff. They also choose the cells and take differences.", "caveats": ["Our PAW files hold the 4f electrons of Tb in the core, as those of a trivalent ion, so its 4f moments and levels are left out unless a method treats that shell by name."]}, "notes": ["Our DFT code calculated the response to pressure, in r²SCAN+D3.", "These calculations were built for searches that have targets. A number that is said to meet or count for no target, or not to be judged, is one that we don't rely on."], "caution": "Some of these results are doubtful; see the notes after them.", "structure": {"origin_choice": 2, "cell": {"a": 6.901, "c": 6.034}, "sites": [["Tb", "4a", 0, 0.75, 0.125], ["P", "4b", 0, 0.25, 0.375], ["O", "16h", 0, 0.0752, 0.2164]], "relaxed_in": "r²SCAN+D3", "starting_structure": "a measured one from the Crystallography Open Database"}, "values": {"gap's_slope_with_the_logarithm_of_the_volume_in_eV": -4.67, "gap's_slope_with_pressure_in_meV_per_GPa": 30.1, "least_direct_gap's_slope_with_the_logarithm_of_the_volume_in_eV": null, "growth_of_the_moments_for_1%_more_volume_in_%": null, "bulk_modulus_under_hydrostatic_pressure_in_GPa": 155}, "notes_on_the_results": {"notes": ["Under pressure: with 2% less and more volume (steps of 0.02 in ln V), and the shape and atoms relaxed, the pressure changes by +3.28 and −2.92 GPa, which is a bulk modulus of 155 GPa. Each 1% of volume changes a by 0.41% and c by 0.18%.", "The r²SCAN+D3 gap changes by +92 meV when squeezed and by −94 meV when stretched, so dE/d ln V is −4.67 eV and dE/dP is 30.1 meV per GPa.", "The least direct gap changes by +134 meV when squeezed and by −157 meV when stretched. Those make no single slope. The squeezed side alone gives a dE/d ln V of −6.70 eV and the stretched side −7.84, and neither counts for a target."]}, "run_times": {"this_calculation": ["Our DFT code, r²SCAN+D3 relaxation in a fixed cell, 5 runs (12 atoms, 256 k-points): from 8 s (1 step) to 21 s (5 steps) on 16 vCPUs (AMD EPYC), summing to 69 s.", "Our DFT code, r²SCAN+D3 single point with band energies, 3 runs (12 atoms, 4×4×4 k-mesh, bands at 40 k-points): 9 to 11 s each on 4 vCPUs (AMD EPYC), summing to 30 s.", "Together these used 20 vCPU-minutes."]}}